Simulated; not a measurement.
{"film": "amorphous InGaZnO₄", "defect": "two H in an oxygen vacancy", "method": "Plane-wave PAW DFT in VASP 6.6.1, with the potentials In_d, Ga_d_GW, Zn, O and H, at 450 eV, in a periodic amorphous cell of about 72 metal atoms, made self-consistent at the one k-point (¼, ¼, ¼). Each run begins with a rough one in PBEsol, which in a charged cell gives a BRMIX warning, as it starts from neutral atoms. Every run is a single point at a structure that r²SCAN relaxed in our DFT code, in a cell that a learned potential had quenched. A defect's structure is a minimum from a search about one site. It needn't be the lowest there, nor its charge the stable one. The cell has one defect for about 100 O, and a uniform background cancels any charge. Its O are matched to the perfect film's by the least movement, which also names any vacant site, and a distance from the defect is from the nearest of that site and its H. r²SCAN and LAK are meta-GGAs, and HSE06 is a screened hybrid. A quadrupole coupling, as NMR sees it, is C_Q = eQV_zz/h, where V_zz is the largest principal value in size of the electric field gradient at the nucleus, with the atoms at rest and no spin. η is that tensor's asymmetry, from 0 to 1, and near 1 the sign of C_Q means little. Q is 2.85783 for ²H, −25.58 for ¹⁷O, 772 for ¹¹⁵In, 107 for ⁷¹Ga and 122 for ⁶⁷Zn, in mb (Pyykkö, Mol. Phys. 116, 1328, 2018), the last good to 8%. The cores are frozen, so their polarisation is left out. The atoms described are any H, any hydroxyl's O, the nearest metal to any H on metal and, where electrons are trapped, the nearby metal or pair of metals whose spheres gain most s electrons in r²SCAN. Beside an H, those must also match the metals that hold the electrons in our DFT code. If that leaves no O or no metal, the most changed one is added, which is that within 4 Å whose 1s level the defect moves most, up or down. In, Ga and Zn count as bonded to O within 2.65, 2.35 and 2.5 Å, and to H within 2.45, 2.2 and 2.25, and H to O within 1.3.", "film's_making": "The film is modelled by 8 cubic, periodic and stoichiometric cells of 168 atoms, with no surface and no hydrogen of their own. A learned potential cooled each from a melt, at 10 K/ps from 1,900 to 700 K, at no pressure. r²SCAN relaxed the cells to zero pressure, though a cube keeps a shear stress of about 1 GPa, and aged them: it put a vacancy (neutral, and +2) or a proton at each O, or a hydride beside each metal atom, relaxed, undid that and relaxed again, and kept any form that was over 0.04 eV lower with no O–O or metal–metal bond. A wider search can still find lower ones. A sputtered or ALD film isn't made so, and its structure may differ.", "known_errors": "Against PySCF's r²SCAN with all electrons in 11 small molecules, the gradients at In, Ga and Zn were on average 10 to 12% too small with the usual potentials, and 2 to 4% with semicore ones, which free the next s and p shells. With either they were about 4% too small at O, and 3% too large at H. In four cells of amorphous InGaZnO₄, semicore potentials raised In's by 10%, Ga's by 9% and Zn's by 4%. No value here is corrected for that. In five defects' cells with the usual potentials, a cutoff of 600 eV or four k-points moved an element's in r²SCAN by under 1% on average. No larger cell was tried, and no second code has repeated a film.", "lab_check": "Against seven measured couplings of Zn, Ga and O in crystalline oxides and hydroxides, r²SCAN's median miss was 20%, which misses our bar of 15%, LAK's 20% and HSE06's 18%. r²SCAN's were 20 to 26% too small at three Ga, 43% at the one Zn, and up to 17% too large at three O. With semicore potentials, which we tried afterwards, its median miss was 18%. We found none at In or H, or in a film.", "series": "Quadrupole couplings: pairs of H in oxygen vacancies in amorphous InGaZnO₄", "cell": {"name": "cell 5, site 102", "atoms_with_no_defect": "In24 Ga24 Zn24 O96", "side_Å": 12.84, "film's_density_g/cm³": 5.84}, "charge": "0", "hydrogen_is": "two H on metals", "metals_about_the_vacant_site_in_the_perfect_film": "In2GaZn", "atoms_within_4_Å_of_the_defect_or_described_below,_by_their_numbers_in_this_cell,_xyz_in_Å": "the vacant site: -0.79 -0.74 -0.01; H 167: 0.00 0.00 0.00; H 168: -1.55 -1.56 -0.73; Zn 52: 1.04 -0.68 -1.18; In 2: -1.28 1.28 0.11; Zn 68: -1.48 -2.80 -2.06; In 15: -3.32 -1.14 -0.51; Ga 44: -1.24 -1.44 2.15; O 100: -2.82 -2.08 1.35; O 81: -3.14 -1.84 -2.69; O 98: 0.33 -1.92 -2.42; Ga 29: 1.93 0.05 1.67; O 91: 2.36 -1.05 0.23; O 93: -1.67 0.39 2.17; O 161: 1.74 1.73 1.07; O 136: 0.68 -1.16 2.37; O 119: -1.09 1.61 -2.01; O 101: -1.32 -4.41 -0.96; O 72: 1.87 0.95 -2.06; O 128: -3.24 0.90 -0.23; O 95: -0.46 -3.36 1.73; O 108: -0.58 3.17 0.60; Ga 38: -1.50 -4.60 0.80; Ga 31: 0.31 1.40 -3.11; Zn 67: 2.86 1.87 -0.60; In 10: 1.64 -2.89 1.34; Ga 28: 0.70 2.98 1.89; O 73: -5.26 -1.71 -0.78; Zn 61: -2.71 -1.14 -4.38; Zn 57: -4.94 -2.70 -2.38; O 141: 1.97 -3.57 -0.53", "nuclei": [{"nucleus": "²H of atom 167", "is": "an H on metal", "neighbours_(and_how_many_O_each_metal_has)": "Zn at 1.71 Å (3 O), In at 1.82 Å (4 O); nearest O at 2.59 and 2.68 Å", "C_Q_MHz": {"r²SCAN": 0.071, "LAK": 0.073, "HSE06": 0.074}, "η": {"r²SCAN": 0.26, "LAK": 0.26, "HSE06": 0.25}}, {"nucleus": "²H of atom 168", "is": "an H on metal", "neighbours_(and_how_many_O_each_metal_has)": "Zn at 1.82 Å (4 O), In at 1.84 Å (4 O); nearest O at 2.50 and 2.54 Å", "C_Q_MHz": {"r²SCAN": 0.036, "LAK": 0.038, "HSE06": 0.037}, "η": {"r²SCAN": 0.89, "LAK": 0.89, "HSE06": 0.92}}, {"nucleus": "¹⁷O of atom 81", "is": "the most changed O within 4 Å", "neighbours_(and_how_many_O_each_metal_has)": "Zn at 1.88 Å (4 O), Zn at 2.02 Å (4 O), Zn at 2.02 Å (4 O), In at 2.30 Å (4 O)", "from_the_defect_Å": 2.54, "in_the_perfect_film": "Zn at 1.94 Å (4 O), Zn at 1.94 Å (4 O), In at 2.17 Å (5 O), Zn at 2.20 Å (4 O)", "moved_from_there_Å": 0.31, "in_the_perfect_film_in_r²SCAN": {"C_Q_MHz": 3.47, "η": 0.8}, "C_Q_MHz": {"r²SCAN": 3.18, "LAK": 2.97, "HSE06": 3.31}, "η": {"r²SCAN": 0.76, "LAK": 0.76, "HSE06": 0.76}}, {"nucleus": "⁶⁷Zn of atom 52", "is": "the nearest metal to an H on metal", "neighbours": "O at 1.90, 1.97 and 2.03 Å; H at 1.71 Å; nearest metal Ga at 2.93 Å", "from_the_defect_Å": 1.71, "in_the_perfect_film": "O at 1.92, 1.97, 1.98 and 2.12 Å; nearest metal Ga at 2.98 Å", "moved_from_there_Å": 0.27, "in_the_perfect_film_in_r²SCAN": {"C_Q_MHz": 22.3, "η": 0.62}, "C_Q_MHz": {"r²SCAN": -22.0, "LAK": -22.2, "HSE06": -22.9}, "η": {"r²SCAN": 0.49, "LAK": 0.47, "HSE06": 0.46}}, {"nucleus": "⁶⁷Zn of atom 68", "is": "the nearest metal to an H on metal", "neighbours": "O at 1.95, 2.02, 2.04 and 2.24 Å; H at 1.82 Å; nearest metal In at 2.93 Å", "from_the_defect_Å": 1.82, "in_the_perfect_film": "O at 1.91, 1.94, 1.98 and 2.11 Å; nearest metal Zn at 3.04 Å", "moved_from_there_Å": 0.2, "in_the_perfect_film_in_r²SCAN": {"C_Q_MHz": 24.2, "η": 0.58}, "C_Q_MHz": {"r²SCAN": -13.6, "LAK": -13.6, "HSE06": -13.9}, "η": {"r²SCAN": 0.85, "LAK": 0.84, "HSE06": 0.81}}], "other_atoms_within_4_Å": {"columns": "the atom (and its neighbours), its distance from the defect in Å, C_Q in MHz in the perfect film in r²SCAN, the same here in r²SCAN, LAK and HSE06, and η here in r²SCAN", "rows": ["In 2 (4 O and 1 H, was 5 O) 1.82 -177 -170 -169 -181 0.67", "In 15 (4 O and 1 H, was 5 O) 1.84 189 -255 -254 -270 0.50", "Ga 44 (5 O, was 6 O) 2.32 -8.8 20.9 21.0 21.6 0.39", "O 100 (InGaZn) 2.50 3.11 3.93 3.66 4.09 0.28", "O 98 (GaZn2) 2.55 5.23 5.64 5.29 5.81 0.05", "Ga 29 (4 O) 2.56 16.8 18.7 18.6 19.4 0.34", "O 91 (InGaZn2) 2.59 -2.50 -2.64 -2.53 -2.71 0.87", "O 93 (InGa2) 2.62 5.58 6.44 6.08 6.62 0.43", "O 161 (Ga2Zn) 2.68 3.40 5.64 5.31 5.81 0.19", "O 136 (InGa2Zn) 2.73 2.06 -2.97 -2.83 -3.06 0.70", "O 119 (InGaZn) 2.80 4.93 4.77 4.33 5.02 0.66", "O 101 (InGaZn) 2.87 5.50 5.31 4.86 5.55 0.77", "O 72 (GaZn3) 2.94 4.48 4.56 4.30 4.71 0.60", "O 128 (In2Zn) 2.96 4.87 5.26 4.78 5.54 0.30", "O 95 (InGa3) 3.16 -2.92 -2.85 -2.73 -2.96 0.79", "O 108 (In2Ga) 3.28 5.39 5.16 4.70 5.45 0.33", "Ga 38 (4 O) 3.40 21.7 21.8 21.9 22.6 0.96", "Ga 31 (4 O) 3.42 24.9 26.1 26.3 27.2 0.87", "Zn 67 (4 O) 3.48 -18.4 -16.6 -16.8 -17.2 0.81", "In 10 (6 O) 3.52 -206 -233 -231 -247 0.43", "Ga 28 (4 O) 3.60 11.6 7.4 7.4 7.6 0.43", "O 73 (InZn2) 3.72 2.75 2.96 2.69 3.12 0.50", "Zn 61 (4 O) 3.85 18.9 -21.9 -22.3 -23.2 0.94", "Zn 57 (4 O) 3.95 33.4 22.6 23.1 22.9 0.72", "O 141 (InGaZn) 3.99 4.14 4.30 4.00 4.50 0.76"]}, "run_times": ["r²SCAN ground state, with core levels and field gradients, in VASP, 2 runs (168 to 169 atoms): 488 to 502 s each on 16 vCPUs (AMD EPYC, Intel Xeon).", "LAK ground state, with core levels and field gradients, in VASP (169 atoms): 694 s on 16 vCPUs (Intel Xeon).", "HSE06 ground state, with core levels and field gradients, in VASP (169 atoms): 5,454 s on 16 vCPUs (AMD EPYC)."]}